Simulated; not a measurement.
{"formula": "HfZrRuIr", "space_group": "F-43m", "property": "magnetic moments under pressure", "method": {"name": "r²SCAN, from cells of slightly less and more volume with the shape and atoms relaxed, at 0 K", "program": "dft", "known_error": "In our tests of r²SCAN on three strongly magnetic metals, the net moment's fall with pressure was within 12% of the measured one in two of them, but three times too small in YFe₂, and in 29 crystals whose d ln m/d ln V was 1 or more, another meta-GGA found no magnetic order in half, and typically differed by a factor of two in the rest."}, "notes": ["The values leave out spin–orbit coupling.", "The remaining notes are on the crystal's structure and ground state.", "The magnetic orders were compared without spin–orbit coupling, which is strong on Ru, and can change which is lowest.", "r²SCAN can give a metal moments that are too large, or that the real one lacks, and can choose the wrong order."], "values": {"log_moment_slope_with_log_volume": 4.0, "hydrostatic_bulk_modulus_GPa": 199}, "structure": {"cell": {"a": 6.528}, "sites": [["Hf", "4a", 0, 0, 0], ["Zr", "4b", 0.5, 0.5, 0.5], ["Ru", "4c", 0.25, 0.25, 0.25], ["Ir", "4d", 0.75, 0.75, 0.75]], "relaxed_in": "r²SCAN", "starting_structure": "a calculated one from the Alexandria database"}, "ground_state": {"method": "r²SCAN", "program": "dft", "energy_above_hull_meV_per_atom": 80, "magnetic_order": "ferromagnetic"}, "notes_on_the_results": {"notes": ["With 2% less and more volume (steps of 0.02 in ln V), and the shape and atoms relaxed, in the same magnetic order, the pressure changes by +4.14 and −3.80 GPa, which is a bulk modulus of 199 GPa.", "The integral of the spin density's size, which is 0.27 μB per atom, changes by −8.32% when squeezed and by +7.69% when stretched, so d ln m/d ln V is 4.00. The net moment changes by −0.038 and +0.031 μB per formula unit."]}, "run_times": {"this_property": ["r²SCAN relaxation in a fixed cell, 3 runs (4 atoms, 15×15×15 k-mesh, spin-polarised, 1 step): 7 to 29 s each on 16 vCPUs, summing to 52 s."]}}